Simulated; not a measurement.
{"formula": "SrAu2ZnGa2", "space_group": "P-3m1", "property": "optical response and colour of a metal", "method": {"name": "r²SCAN", "program": "dft", "known_error": "In our tests on 21 metals, its reflectance near 633 nm missed the measured one by 4 percentage points in the median, but by 19 to 28 in copper, TiN and AuAl₂, and in an earlier test by 38 in VN."}, "notes": ["The spectrum is that of independent particles, without local fields or spin–orbit coupling. The free electrons' damping isn't calculated, but taken as 0.1 eV. The transitions between bands are smeared by 0.1 eV, and their lifetimes, which would smooth peaks and dips, are left out.", "A reflectance is a flat surface's at normal incidence, and the colour is that of its mirror reflection in daylight. They and ε are means over polarisations. The film is free-standing and has that mean ε, and the sunlight is AM1.5G. The sphere is far smaller than the wavelength, and a value for a range is a mean over photon energy. The dip is the lowest clear local minimum from 390 to 750 nm, and its place is only rough.", "r²SCAN puts the filled d bands of Au too high, so any transitions from them begin too low, in a true metal by some tenths of an eV.", "The lowest plasmon is taken as the first energy at which ε₁ rises through zero with an ε₂ under 2, or under 5 if that zero is sharp. The strongest peak of energy loss can lie far higher. Over 8 eV ε₁ often grazes zero, so the plasmon can be many eV wide, and another zero could have counted. Its energy hasn't been tested against measurement."], "structure": {"cell": {"a": 4.404, "c": 7.401}, "sites": [["Sr", "1a", 0, 0, 0], ["Au", "2d", "1/3", "2/3", 0.3231], ["Zn", "1b", 0, 0, 0.5], ["Ga", "2d", "1/3", "2/3", 0.7034]], "relaxed_in": "r²SCAN", "starting_structure": "a calculated one from the Alexandria database"}, "values": {"unscreened_plasma_energy_of_free_electrons_eV": 5.87, "least_unscreened_plasma_energy_over_polarisations_eV": 2.1, "polarisation_of_plasmon_and_onset": "across c", "lowest_plasmon_eV": 12.2, "interband_onset_eV": null, "reflectance_percent": {"450 nm": 56, "550 nm": 65, "633 nm": 64, "650 nm": 63}, "permittivity_at_633_nm": {"ε1": -1.2, "ε2": 19}, "dip_in_reflectance": {"wavelength_nm": 440, "reflectance_percent": 56}, "interband_ε2": {"0.5 eV": 24, "0.75 eV": 32, "1 eV": 24, "1.25 eV": 20, "1.5 eV": 17, "2 eV": 18, "3 eV": 14, "5 eV": 4.2}, "plasmonic_quality_−ε1/ε2_at_633_nm": 0.06, "colour_CIELAB": {"L*": 84, "a*": -3, "b*": 6, "C*": 6}, "sunlight_absorbed_by_an_opaque_piece_percent": 36, "daylight_through_a_10_nm_film_percent": 22, "width_of_hyperbolic_range_eV": 0.77, "absorption_of_a_small_sphere_in_water_um2_per_um3": {"400 to 700 nm": 14, "700 to 1350 nm": 3.2}, "mean_interband_ε2_from_800_to_2500_nm": 23}, "ground_state": {"method": "r²SCAN", "program": "dft", "energy_above_hull_meV_per_atom": 62, "magnetic_order": "none"}, "notes_on_the_results": {"notes": ["The free electrons' plasma energy is 5.87 eV (7.0 across c and 2.1 along c). The plasmon is given for light polarised across c, where the crystal conducts best. With the transitions between bands, the lowest plasmon lies at 12.20 eV, where that polarisation's ε₁ rises through zero and ε₂, with the free electrons' part, is 1.1.", "Up to 8 eV, the mean ε₂ of the transitions between bands has local peaks of 32 at 0.8 eV and 20 at 2.2 eV. For light polarised across c, the ε₂ of the transitions between bands is already over 1 at 0.3 eV, the lowest energy that is looked at, so no onset is given. A clear window, in which it stays under 1 just above the plasmon, is looked for only where the plasmon lies under 5 eV.", "At 633 nm, by axis, ε is −14 + 18i across c and 24 + 20i along c. Depending on the polarisation, it reflects 70% across c and 51% along c, a contrast of 19 points.", "The absorption of a small sphere of it in water has no strong, clear peak between 0.5 and 5 eV, but rises to 117 μm² per μm³ by 5 eV. The sphere's plasmon needs ε₁ near −3.5 and a small ε₂.", "From 0.58 eV to 1.35 eV the crystal is hyperbolic: ε₁ is negative for one polarisation and positive for another, and in both larger in size than ε₂. The loss matters least at 0.68 eV, where ε is −74 + 54i across c and 11 + 7.7i along c. Its lower end is set by the positive ε₁, and just beyond it ε is 7.6 + 7.9i along c. Its upper end is set by the negative ε₁, and just beyond it ε is −24 + 24i across c."]}, "run_times": {"this_property": ["r²SCAN single point with independent-particle optics (6 atoms, 576 k-points, 86 bands, k·p interpolation between the k-points): 67 s on 4 vCPUs (AMD EPYC)."]}}